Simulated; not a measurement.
{"formula": "Y6NpO12", "space_group": "R-3", "property": "effective masses", "method": {"name": "r²SCAN without spin–orbit coupling or phonons, as the bare bands' conductivity masses, averaged over each edge's carriers at 300 K", "program": "The DFT code and BoltzTraP2 26.3.1"}, "notes": ["A carrier's mass is the harmonic mean over directions.", "The distance to the next band is the least at one k-point, among the states within 0.1 eV of the edge.", "A density-of-states mass is that of one band with both spins which would hold as many carriers.", "The moments are held in their order, which a real crystal may have lost at 300 K. Another order, even of nearly the same energy, can halve or double a heavy mass.", "Values are capped at 50 mₑ. A heavier mass is only rough, and the interpolation's noise can make it far too light.", "In reality an actinide's 5f bands are much changed by spin–orbit coupling and by correlation, which are left out, so the figures for any edge that is made of them are only a rough guide.", "Coordinates of k are in the reciprocal axes of the conventional cell.", "The remaining notes are on the crystal's structure and ground state.", "A partly filled 5f shell has several states in r²SCAN, and a calculation can end in one that is up to 0.1 eV per atom above the lowest, with another gap and another ranking of the magnetic orders.", "The ground state's moments on neptunium are the spins alone, without the orbital moments that spin–orbit coupling brings. The real moments on neptunium, and their order, may be quite different, or they may vanish.", "r²SCAN puts the filled 5f levels of neptunium too high and the empty ones too low, so the real gap may be much wider than r²SCAN's, as it was by 1.5 to 2 eV in our tests of three dioxides.", "With spin–orbit coupling a gap in r²SCAN is usually too narrow, so it needn't be nearer the real one than the gap without.", "r²SCAN can choose the wrong magnetic order, or give one to a crystal that really has none."], "caution": "Some of these results are doubtful; see the notes after them.", "structure": {"cell": {"a": 9.913, "c": 9.384}, "sites": [["Y", "18f", 0.0384, 0.2517, 0.6418], ["Np", "3a", 0, 0, 0], ["O", "18f", 0.0304, 0.2213, 0.3985], ["O", "18f", 0.0372, 0.1949, 0.887]], "relaxed_in": "r²SCAN", "starting_structure": "a calculated one from the Alexandria database"}, "values": {"electron_mass_mₑ": "over 50", "electron_masses_by_direction_mₑ": {"in the ab plane": "over 50", "along c": "over 50"}, "electron_density_of_states_mass_mₑ": 24, "effective_density_of_conduction_states_at_300_K_per_cm3": 2.9e+21, "conduction_bottom_at": "zone-boundary point k = (0.5, 0, 0.5)", "distance_to_the_next_conduction_band_of_its_spin_eV": 0.0, "distance_to_the_conduction_bottom_of_the_other_spin_eV": 0.09, "hole_mass_mₑ": "over 50", "hole_masses_by_direction_mₑ": {"in the ab plane": "over 50", "along c": "over 50"}, "hole_density_of_states_mass_mₑ": 18, "effective_density_of_valence_states_at_300_K_per_cm3": 1.9e+21, "valence_top_at": "Γ", "distance_to_the_next_valence_band_of_its_spin_eV": 0.44, "distance_to_the_valence_top_of_the_other_spin_eV": 0.45}, "ground_state": {"method": "r²SCAN", "program": "dft", "energy_above_hull_meV_per_atom": 0, "magnetic_order": "ferromagnetic", "kind_of_order_is_decided_in_this_method": false}, "notes_on_the_results": {"notes": ["Electrons, whose edge lies at the zone-boundary point k = (0.5, 0, 0.5): 68 mₑ in the ab plane and 95 along c, with a harmonic mean of 75. Their density-of-states mass, that of one band with both spins which would hold as many carriers as all their valleys do, is 23.5 mₑ. At the edge's own wavevector, the next band of its spin lies 0.06 eV higher. Among the states within 0.1 eV of the edge, that vertical distance falls to zero. The other spin's edge lies about 0.09 eV higher.", "Holes, whose edge lies at Γ: 180 mₑ in the ab plane and 150 along c, with a harmonic mean of 170. Their density-of-states mass, that of one band with both spins which would hold as many carriers as all their valleys do, is 18.0 mₑ. At the edge's own wavevector, the next band of its spin lies 0.59 eV lower. Among the states within 0.1 eV of the edge, that vertical distance falls to about 0.44 eV. The other spin's edge lies about 0.45 eV lower.", "HSE06 puts the valence top near k = (0, 0.33, 0.67), so the holes' masses may differ from these.", "The gap of these bands, 2.24 eV, is well under HSE06's, 3.91, so their edges may be other states than the real ones, or have other shapes.", "The remaining notes are on the crystal's structure and ground state.", "The magnetic order is undecided, since the lowest states are too close to rank with confidence."], "on_the_method": {"known_error": "We have no test on magnets or on bands as narrow as its electrons' and holes', whose masses depend strongly on the functional, and whose real carriers often hop as small polarons."}}, "run_times": {"this_property": ["r²SCAN single point with band energies, 4 runs (19 atoms, 160 k-points, spin-polarised): from 18 s (bands at 46 k-points) to 99 s (bands at 320 k-points) on 16 vCPUs, summing to 3.7 min.", "BoltzTraP2, band interpolation and Boltzmann transport (19 atoms, 10 bands, 46 irreducible k-points): 5 s on 4 vCPUs (AMD EPYC).", "Together these used 59 vCPU-minutes."]}}